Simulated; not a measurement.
{"conductor": "Mo (bcc)", "grain_boundary": "asymmetric 61.9° boundary (1 -5 5)/(-7 -1 1) (Σ17)", "guest": "O", "series": ["One O atom in each repeat of the asymmetric 61.9° boundary (1 -5 5)/(-7 -1 1) (Σ17) of Mo (bcc)"], "method_of_the_energies": "Plane-wave PAW DFT in our DFT code, at 0 K, without vibrations or spin–orbit coupling. The periodic cell has 276 atoms, and two boundaries about 15 Å apart, which an inversion makes alike. r²SCAN relaxed its atoms (to 0.015 eV/Å, on a coarser mesh, and without the program's test for saddles) and its third vector. The energies are single points on a mesh of 14 k-points in the whole zone, in a single layer along the normal, with a Gaussian smearing of 0.15 eV extrapolated to none, and with the search for lower electronic states on. Those in PBEsol and RPBE are on r²SCAN's structures, scaled evenly to each method's own bulk volume. The plane waves fade out smoothly around 540 eV in r²SCAN, 510 eV in PBEsol and 510 eV in RPBE. The segregation energy is the cost of moving the guest to the boundary from the perfect crystal, so a negative one favours the boundary. In the perfect crystal the guest has the lowest of 3 forms that r²SCAN relaxed, in holes that a learned potential proposed or in an atom's place. That cell is fixed, and has 144 sites and 64 k-points. Any of the host's atoms that are gained or lost count at the bulk's energy. The clean boundary has the same cutoffs and k-points.", "method_of_the_resistance": "Landauer transmission at zero bias between two semi-infinite perfect crystals, from plane-wave PAW DFT in our DFT code, in r²SCAN, PBEsol and LAK (the meta-GGA of Lebeda, Aschebrock and Kümmel), all on one structure. The junction's potential comes from a slab of 411 atoms, with about 15 Å or more of each crystal, k-points that span 38 Å or more, a Gaussian smearing of 0.1 eV and no search for lower electronic states. Each crystal's potential comes from a bulk run of its own. The plane waves fade out smoothly around 540 eV in r²SCAN, 510 eV in PBEsol and 570 eV in LAK. The conductance per area, G, is averaged over the electrons' energies at 300 K, with the atoms at rest, and is summed over 38 inequivalent k-points in r²SCAN, on a fixed mesh of 12×6. With G₁ and G₂ the perfect crystals' ballistic conductances, the specific resistance is 1/G − (1/G₁ + 1/G₂)/2, a formula that takes the arriving electrons' directions to be randomised. 1 fΩ m² is 10⁻¹⁵ Ω m². The junction is one boundary of the periodic cell, cut midway to the next on each side, and not relaxed again. The program's second, refined self-consistent run was left out.", "structure_found_by": "The clean boundary is the lowest that r²SCAN relaxed after a search on learned potentials. The learned potential PET-MAD relaxed one O atom in each of 236 of the boundary's holes, which gave 60 unlike sites that lie within 4 Å of its plane and beside a disturbed atom. This series takes that potential's three lowest, and others spread evenly over its ranks. This one was number 1 from the lowest, and r²SCAN relaxed it, with no annealing. The guests repeat with the cell.", "tests": "For three lone O and C atoms at such boundaries in Ru and Cu, finer meshes at the boundary changed the segregation energy by at most 0.025 eV (2.5%). A finer sum over k-points, with 15 Å of each crystal in place of 11, changed the added resistance by at most 3% of itself. Thicker grains weren't tested with a guest. Without one, grains about 1.7 times as thick changed the resistance by 7% in MoSi2, by 4% in Cu and by under 2% in seven other conductors. On 15 ordered grain boundaries in 11 conductors, 25 Å of each crystal in the slab changed the resistance by at most 0.5%. As a second code, SIESTA with TBtrans repeated 21 of our smaller general boundaries and faults in PBEsol, on the same structures and by the same formula. Of those, 9 had guests, and all were drawn at random. Our DFT code's whole resistance differed from SIESTA's by a median 0.9%, and by at most 19%.", "lab_check": "We found no usable measurement of what a known amount of an impurity adds to a boundary's resistance. On elemental metals' clean boundaries this method missed its lab check, as in earlier studies, since real polycrystals resisted up to several times as much. These energies haven't been compared with measurements.", "geometry": {"chosen": "At random, from the boundaries with unlike planes on the two sides that fit a small periodic cell, are turned by over 15° and lie over 10° from a symmetric one, leaving out those near Σ3 to Σ11. It stands for a general boundary, but isn't a draw from a real film's.", "lower grain": {"plane": "(1 -5 5)", "along_x": "[0 -1 -1]"}, "upper grain": {"plane": "(-7 -1 1)", "along_x": "[0 -1 -1]"}, "disorientation_deg": 61.9, "that_smallest_equivalent_rotation's_axis_from_the_boundary's_normal_deg": 37, "sigma": 17, "largest_strain_of_either_grain_in_the_plane_percent": 0.0, "r²SCAN_lattice_constants_A": [3.151, 3.151, 3.151]}, "doubts": ["Some of these results are doubtful; see the notes after them."], "guests_per_nm2": 0.71, "segregation_energy_eV": {"r²SCAN": -2.35, "PBEsol": -2.41, "RPBE": -2.27}, "resistance": {"r²SCAN": {"specific_resistance_fOhm_m2": 1.04, "conductance_per_fOhm_m2": 0.533, "perfect_crystal's_ballistic_conductance_per_fOhm_m2": {"lower grain": 1.17, "upper grain": 1.24}, "percent_of_channels_reflected": {"lower grain": 54.4, "upper grain": 56.9}, "percent_that_must_reflect_for_want_of_a_channel_at_the_same_wavevector_of_this_cell": {"lower grain": 4.0, "upper grain": 9.0}, "change_in_the_resistance_on_every_other_k_point_percent": 0.4}, "PBEsol": {"specific_resistance_fOhm_m2": 0.999, "conductance_per_fOhm_m2": 0.5547, "perfect_crystal's_ballistic_conductance_per_fOhm_m2": {"lower grain": 1.21, "upper grain": 1.28}, "percent_of_channels_reflected": {"lower grain": 54.3, "upper grain": 56.5}, "percent_that_must_reflect_for_want_of_a_channel_at_the_same_wavevector_of_this_cell": {"lower grain": 4.0, "upper grain": 9.0}, "change_in_the_resistance_on_every_other_k_point_percent": 0.3}, "LAK": {"specific_resistance_fOhm_m2": 1.11, "conductance_per_fOhm_m2": 0.508, "perfect_crystal's_ballistic_conductance_per_fOhm_m2": {"lower grain": 1.13, "upper grain": 1.2}, "percent_of_channels_reflected": {"lower grain": 55.1, "upper grain": 57.7}, "percent_that_must_reflect_for_want_of_a_channel_at_the_same_wavevector_of_this_cell": {"lower grain": 4.0, "upper grain": 10.0}, "change_in_the_resistance_on_every_other_k_point_percent": 0.8}}, "its_range_across_methods_as_percent_of_their_mean": 10.6, "resistivity_that_one_such_boundary_across_a_line_every_10_nm_would_add_uOhm_cm": {"r²SCAN": 10.4, "PBEsol": 9.99, "LAK": 11.1}, "the_clean_boundary": {"r²SCAN_energy_J_m2": 1.98, "specific_resistance_fOhm_m2": {"r²SCAN": 0.952, "PBEsol": 0.899, "LAK": 1.02}}, "added_resistance": {"fOhm_m2": {"r²SCAN": 0.093, "PBEsol": 0.1, "LAK": 0.085}, "as_percent_of_the_clean": {"r²SCAN": 9.7, "PBEsol": 11.1, "LAK": 8.3}, "agreement": "Every method has the resistance rise.", "fOhm_m2_on_every_other_k_point": {"r²SCAN": 0.096, "PBEsol": 0.106, "LAK": 0.08}}, "the_boundary": {"about": "In r²SCAN, against the perfect crystal with as many atoms. An atom is disturbed if its dozen or so nearest neighbours lie, as a root mean square, over 0.27 Å from their places on either side. Those counts, the distances and the holes are of the host's atoms alone. A guest's neighbours reach to 1.25 times its shortest bond to another element, allowing for the atoms' sizes.", "guests": [{"height_over_the_boundary's_plane_A": -1.9, "neighbours_A": [["Mo", 2.03], ["Mo", 2.05], ["Mo", 2.07], ["Mo", 2.13], ["Mo", 2.13]], "Voronoi_volume_A3": 11.4, "Bader_charge_e": -1.24}], "the_guest_in_the_bulk": {"sort": "an added atom", "neighbours_A": [["Mo", 1.94], ["Mo", 1.94], ["Mo", 2.12], ["Mo", 2.2], ["Mo", 2.28], ["Mo", 2.42]], "Voronoi_volume_A3": 9.8, "Bader_charge_e": -1.28}, "farthest_that_a_host_atom_moved_A": 1.29, "with_the_guests": {"repeat's_area_A2": 141.8, "excess_volume_A3_per_A2": 0.27, "disturbed_atoms_per_nm2": 33.9, "thickness_of_their_layer_A": 7.6, "change_in_pairs_within_3.8_A_per_nm2": {"Mo–Mo": -7.8}, "shortest_distances_A": {"Mo–Mo": {"here": 2.44, "in_the_bulk": 2.73}}, "roomiest_hole's_distance_to_its_atoms_A": {"here": 2.25, "in_the_bulk": 1.76}}, "clean": {"repeat's_area_A2": 141.8, "excess_volume_A3_per_A2": 0.24, "disturbed_atoms_per_nm2": 29.6, "thickness_of_their_layer_A": 5.2, "change_in_pairs_within_3.8_A_per_nm2": {"Mo–Mo": -5.6}, "shortest_distances_A": {"Mo–Mo": {"here": 2.39, "in_the_bulk": 2.73}}, "roomiest_hole's_distance_to_its_atoms_A": {"here": 2.19, "in_the_bulk": 1.76}}}, "structure": {"repeat_in_the_plane_A": [[8.9117, 0.0, 0.0], [2.2279, 15.9106, 0.0]], "lower_crystal": {"fills_the_heights_below_A": -0.11, "vectors_A": [[-4.4558, 0.0, 0.0], [-2.2279, -15.9106, 0.0], [2.2279, 1.5599, 0.2206]], "atoms_A": [["Mo", 7.798, 7.955, 0.0]]}, "atoms_between_A": [["Mo", 7.798, 7.955, 0.0], ["Mo", 3.342, 7.955, 0.0], ["Mo", 5.57, 9.518, 0.237], ["Mo", 10.025, 9.519, 0.237], ["Mo", 3.34, 11.079, 0.468], ["Mo", 7.798, 11.079, 0.468], ["Mo", 10.026, 12.636, 0.699], ["Mo", 5.569, 12.63, 0.701], ["Mo", 7.796, 14.191, 0.908], ["Mo", 3.341, 14.192, 0.91], ["Mo", 5.569, 15.75, 1.101], ["Mo", 10.026, 15.752, 1.102], ["Mo", 5.57, 1.411, 1.297], ["Mo", 1.114, 1.417, 1.299], ["Mo", 3.341, 2.976, 1.514], ["Mo", 7.799, 2.977, 1.516], ["Mo", 5.57, 4.532, 1.745], ["Mo", 1.114, 4.543, 1.76], ["Mo", 7.788, 6.082, 1.967], ["Mo", 3.35, 6.082, 1.967], ["Mo", 1.113, 7.643, 2.2], ["Mo", 5.57, 7.644, 2.206], ["Mo", 7.787, 9.209, 2.431], ["Mo", 3.352, 9.21, 2.431], ["Mo", 10.025, 10.769, 2.667], ["Mo", 5.57, 10.756, 2.693], ["Mo", 7.791, 12.32, 2.918], ["Mo", 3.347, 12.321, 2.919], ["Mo", 10.024, 13.871, 3.116], ["Mo", 5.569, 13.869, 3.122], ["Mo", 7.797, 15.437, 3.299], ["Mo", 3.341, 15.441, 3.302], ["Mo", 7.799, 1.104, 3.478], ["Mo", 3.339, 1.105, 3.481], ["Mo", 5.569, 2.685, 3.7], ["Mo", 1.114, 2.687, 3.706], ["Mo", 7.8, 4.236, 3.969], ["Mo", 3.339, 4.236, 3.97], ["Mo", 1.114, 5.782, 4.207], ["Mo", 5.57, 5.767, 4.242], ["Mo", 3.391, 7.27, 4.35], ["Mo", 7.748, 7.271, 4.351], ["Mo", 10.024, 8.865, 4.533], ["Mo", 5.569, 8.876, 4.673], ["Mo", 7.794, 10.46, 4.882], ["Mo", 3.343, 10.461, 4.884], ["Mo", 10.026, 12.021, 5.155], ["Mo", 5.57, 12.017, 5.172], ["Mo", 7.795, 13.582, 5.373], ["Mo", 3.344, 13.583, 5.375], ["Mo", 5.567, 15.136, 5.497], ["Mo", 10.027, 15.139, 5.498], ["Mo", 5.571, 0.809, 5.614], ["Mo", 1.112, 0.812, 5.621], ["Mo", 7.801, 2.396, 5.847], ["Mo", 3.336, 2.394, 5.848], ["Mo", 5.569, 3.976, 6.169], ["Mo", 1.113, 4.038, 6.19], ["O", 10.025, 8.23, 6.505], ["Mo", 7.795, 5.456, 6.598], ["Mo", 7.899, 8.336, 6.6], ["Mo", 3.343, 5.454, 6.601], ["Mo", 3.238, 8.333, 6.601], ["Mo", 5.568, 6.979, 6.883], ["Mo", 5.569, 10.039, 7.056], ["Mo", 10.024, 10.2, 7.077], ["Mo", 7.805, 11.72, 7.405], ["Mo", 3.335, 11.728, 7.405], ["Mo", 5.565, 13.361, 7.642], ["Mo", 10.026, 13.386, 7.662], ["Mo", 7.792, 14.973, 7.738], ["Mo", 3.347, 14.976, 7.747], ["Mo", 3.34, 0.604, 7.758], ["Mo", 7.798, 0.607, 7.759], ["Mo", 1.113, 2.044, 7.896], ["Mo", 5.569, 2.023, 7.904], ["Mo", 1.114, 7.088, 8.184], ["Mo", 7.732, 3.47, 8.391], ["Mo", 3.407, 3.468, 8.393], ["Mo", 3.396, 9.233, 8.862], ["Mo", 7.743, 9.233, 8.864], ["Mo", 5.569, 4.959, 8.875], ["Mo", 1.116, 4.675, 9.101], ["Mo", 5.568, 11.287, 9.317], ["Mo", 10.026, 11.312, 9.363], ["Mo", 3.41, 6.589, 9.533], ["Mo", 7.729, 6.587, 9.536], ["Mo", 7.796, 13.321, 9.686], ["Mo", 3.34, 13.323, 9.688], ["Mo", 10.015, 15.448, 9.995], ["Mo", 5.572, 15.444, 9.998], ["Mo", 10.024, 8.773, 10.212], ["Mo", 5.568, 8.758, 10.236], ["Mo", 1.108, 1.956, 10.375], ["Mo", 5.564, 2.018, 10.401], ["Mo", 7.793, 10.948, 10.78], ["Mo", 3.341, 10.95, 10.781], ["Mo", 7.788, 4.19, 10.86], ["Mo", 3.344, 4.192, 10.861], ["Mo", 5.569, 13.121, 11.167], ["Mo", 10.021, 13.13, 11.18], ["Mo", 1.109, 6.331, 11.24], ["Mo", 5.566, 6.321, 11.265], ["Mo", 7.793, 15.328, 11.473], ["Mo", 3.34, 15.32, 11.476], ["Mo", 3.342, 8.446, 11.794], ["Mo", 7.789, 8.444, 11.794], ["Mo", 3.342, 1.616, 11.838], ["Mo", 7.79, 1.616, 11.839], ["Mo", 5.567, 10.618, 12.304], ["Mo", 5.565, 3.825, 12.312], ["Mo", 1.11, 3.821, 12.312], ["Mo", 10.02, 10.63, 12.319], ["Mo", 7.786, 12.827, 12.732], ["Mo", 3.344, 12.823, 12.733], ["Mo", 7.795, 5.997, 12.775], ["Mo", 3.334, 5.998, 12.776], ["Mo", 10.02, 15.03, 13.078], ["Mo", 5.564, 15.033, 13.078], ["Mo", 10.021, 8.149, 13.289], ["Mo", 5.565, 8.146, 13.31], ["Mo", 1.107, 1.303, 13.427], ["Mo", 5.564, 1.296, 13.436], ["Mo", 3.338, 10.32, 13.809], ["Mo", 7.792, 10.321, 13.81], ["Mo", 7.793, 3.485, 13.872], ["Mo", 3.334, 3.484, 13.872], ["Mo", 10.02, 12.515, 14.231], ["Mo", 5.563, 12.52, 14.233], ["Mo", 1.109, 5.666, 14.352], ["Mo", 5.564, 5.668, 14.368], ["Mo", 7.793, 14.724, 14.582], ["Mo", 3.334, 14.728, 14.583], ["Mo", 3.337, 7.838, 14.877], ["Mo", 7.792, 7.839, 14.877], ["Mo", 3.336, 1.004, 14.948], ["Mo", 7.79, 1.007, 14.948], ["Mo", 5.563, 10.016, 15.361], ["Mo", 10.021, 10.012, 15.367]], "upper_crystal": {"fills_the_heights_above_A": 15.378, "vectors_A": [[-4.4558, 0.0, 0.0], [2.228, -15.9106, 0.0], [0.0, -6.8634, 0.2206]], "atoms_A": [["Mo", 10.019, 10.035, 15.268]]}}, "notes_on_the_results": {"doubts": ["The host has changed its form, which the added resistance includes. With the guests taken out again, r²SCAN relaxes it to 0.19 eV a repeat above the clean form, where it has 1.01 fΩ m² against the clean form's 0.952."]}, "run_times": ["relaxations of the guest in the boundary's holes, on the learned potential PET-MAD (276 atoms): 1,483 s on 32 vCPUs (AMD EPYC).", "r²SCAN relaxation of the boundary with its guest, in our DFT code (276 atoms): 25 s on one H200.", "r²SCAN single points of the grains' perfect crystals, in our DFT code (1 atoms): 9 s on one H200.", "r²SCAN relaxation of the clean boundary, in our DFT code (274 atoms): 12 s on one H200.", "relaxations of the guest in the perfect crystal's holes, on the learned potential PET-MAD (145 atoms): 72 s on 32 vCPUs (AMD EPYC).", "r²SCAN relaxation of the guest in the perfect crystal, in our DFT code, 3 runs (144 to 145 atoms): 22 to 33 s each on one H200.", "r²SCAN single point of the perfect supercell, in our DFT code, 2 runs (144 atoms): 8 to 79 s each on one H200.", "r²SCAN single point of the guest in the perfect crystal, in our DFT code (145 atoms): 90 s on one H200.", "PBEsol relaxation of the bulk, in our DFT code (1 atoms): 7 s on 16 vCPUs (AMD EPYC).", "PBEsol single point of the guest in the perfect crystal, in our DFT code (145 atoms): 57 s on one H200.", "PBEsol single point of the perfect supercell, in our DFT code (144 atoms): 38 s on one H200.", "RPBE relaxation of the bulk, in our DFT code (1 atoms): 9 s on 16 vCPUs (AMD EPYC).", "RPBE single point of the guest in the perfect crystal, in our DFT code (145 atoms): 58 s on one H200.", "RPBE single point of the perfect supercell, in our DFT code (144 atoms): 38 s on one H200.", "r²SCAN single point of the bicrystal with its guests, in our DFT code (276 atoms): 152 s on one H200.", "r²SCAN single points of the grains' perfect crystals, in our DFT code (1 atoms): 15 s on one H100.", "PBEsol single point of the bicrystal with its guests, in our DFT code (276 atoms): 78 s on one H200.", "PBEsol single points of the grains' perfect crystals, in our DFT code (1 atoms): 26 s on one H200.", "RPBE single point of the bicrystal with its guests, in our DFT code (276 atoms): 87 s on one H200.", "RPBE single points of the grains' perfect crystals, in our DFT code (1 atoms): 10 s on one H200.", "r²SCAN single point of the bicrystal, in our DFT code (274 atoms): 152 s on one H200.", "PBEsol single point of the bicrystal, in our DFT code (274 atoms): 77 s on one H200.", "RPBE single point of the bicrystal, in our DFT code (274 atoms): 82 s on one H200.", "r²SCAN transmission in our DFT code, 3 runs (410 to 411 atoms): 475 to 498 s each on one H200.", "PBEsol transmission in our DFT code, 2 runs (410 to 411 atoms): 430 to 439 s each on one H200.", "LAK transmission in our DFT code, 2 runs (410 to 411 atoms): 513 to 519 s each on one H200.", "r²SCAN relaxation of the boundary with its guests taken out again, in our DFT code (274 atoms): 23 s on one H200."]}